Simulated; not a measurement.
{"formula": "BaB4O6F2", "space_group": "P2_1/c", "property": "refractive index and optical absorption", "method": {"name": "r²SCAN by independent particles, moved to HSE06's gap, without excitons, local fields, phonons or spin–orbit coupling", "program": "dft", "known_error": "In our tests on 54 crystals with direct gaps over 1.2 eV, it missed the refractive index measured below the gap by 3% on average, while Abbe numbers were about a quarter too high, and absorption near the edge was often only half the measured."}, "notes": ["The onsets share the error of HSE06's gap. In our tests on 19 crystals other than halides to which it gave over 6 eV, HSE06 missed the measured gap, mostly an edge of absorption, by 0.65 eV on average, and was usually too narrow.", "The remaining notes are on the crystal's structure and ground state.", "The gap in r²SCAN is typically 20 to 30% too narrow, by our tests."], "values": {"refractive_index_at_long_wavelengths": 1.57, "electronic_permittivity": 2.48, "refractive_index_at_589_nm": 1.58, "refractive_index_at_589_nm_by_polarisation": {"along b": 1.54, "at 7° from a": 1.6, "nearly perpendicular to the ab plane": 1.61}, "birefringence_at_long_wavelengths": 0.073, "birefringence_at_589_nm": 0.075, "abbe_number": 90, "onset_of_direct_absorption_at_1_per_μm_eV": 8.8, "onset_above_band_gap_eV": 0.28, "onset_of_direct_absorption_at_10_per_μm_eV": 8.93, "direct_absorption_at_589_nm_per_μm": 0, "efficiency_of_an_ideal_solar_cell_0.5_μm_thick_by_direct_absorption_percent": 0.0}, "structure": {"cell": {"a": 6.647, "b": 7.743, "c": 13.03, "beta": 119.45}, "sites": [["Ba", "4e", 0.185, 0.1354, 0.2239], ["B", "4e", 0.1195, 0.2144, 0.945], ["B", "4e", 0.1939, 0.6805, 0.0222], ["B", "4e", 0.2617, 0.6813, 0.2236], ["B", "4e", 0.4629, 0.7164, 0.9369], ["O", "4e", 0.0366, 0.2032, 0.5177], ["O", "4e", 0.0568, 0.7129, 0.6781], ["O", "4e", 0.2562, 0.6838, 0.9353], ["O", "4e", 0.3332, 0.2076, 0.4604], ["O", "4e", 0.3467, 0.6631, 0.1389], ["O", "4e", 0.4543, 0.7498, 0.8317], ["F", "4e", 0.1753, 0.0369, 0.9833], ["F", "4e", 0.2066, 0.5116, 0.2498]], "relaxed_in": "r²SCAN", "starting_structure": "a calculated one from the Open Quantum Materials Database"}, "ground_state": {"method": "r²SCAN", "program": "dft", "energy_above_hull_meV_per_atom": 0, "magnetic_order": "none"}, "notes_on_the_results": {"notes": ["Every transition is moved up by 1.20 eV, which makes the least direct gap 8.64 eV, as in HSE06. The band gap in HSE06 is 8.52 eV, and without phonons nothing is absorbed between the two.", "The transition across r²SCAN's least direct gap, at Γ, is weak: its Kane energy 2|p|²/m is 0.02 eV, as a mean over polarisations. That is summed over the 2 transitions within about 0.03 eV of the lowest. The first transition at that point whose mean Kane energy is 1 eV or more lies 0.64 eV higher.", "Some polarisation reaches 1 per μm at 8.78 eV, and at 8.97 eV all of them do, a spread of 0.19 eV. The first polarisation lies at 44° from a and the last along b, 90° apart.", "Up to 16 eV, the mean ε₂, smoothed by 0.1 eV, has peaks of 2.6 at 11.4 eV and 1.9 at 14.0 eV."]}, "run_times": {"this_property": ["HSE06 single point with band energies (52 atoms, 12 k-points, bands at 7 k-points): 46 s on 16 vCPUs (AMD EPYC).", "r²SCAN single point with independent-particle optics (52 atoms, 36 k-points, 18-point k-mesh for the optics, 316 bands, k·p interpolation between the k-points): 48 s on 16 vCPUs (AMD EPYC).", "r²SCAN single point with independent-particle optics (52 atoms, 36 k-points, 1 k-point for the optics, 123 empty bands): 35 s on 16 vCPUs (AMD EPYC).", "Together these used 34 vCPU-minutes."]}}